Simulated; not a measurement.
{"material": "amorphous SiO₂/largely crystalline HfO₂ with an oxide layer of 50% Sc and 50% V", "family": "dipole layers between amorphous silica and largely crystalline hafnia", "design": {"dopant": "Sc", "codopant": "V", "share": 50}, "added_cations_1e14_per_cm2": {"Sc": 3.63, "V": 3.63}, "method": "Learned potentials made this structure. NEP89 quenched the two films, and PET-MAD relaxed them, and then, with every mass set to 25 u, melted the middle of the stack at 5000 K, held it at 3200 K for 4.5 ps, cooled it to 1400 K in 9 ps and then to 100 K, and relaxed it. r²SCAN at 500 eV (PAW, Γ point, dipole correction) then relaxed it for up to 12 steps, towards 0.12 eV/Å. Atoms tagged 0 stayed where the potentials put them, and those tagged 2 moved as one body. The undoped stacks' and crystalline oxides' values were calculated beforehand in the DFT code, with the same PAW files. A threshold shift is the vacuum step of a blank, which is the same stack with a layer of HfO₂, less this stack's.", "check_against_measurements": "This method missed its check: for six elements, differences between mean shifts were 0.32 V off, where 0.25 was allowed and predicting no change gives 0.44. That supports a large change's direction, and not its size. The other quantities are unchecked. Measured with Sc alone, in other stacks: −0.05 V for a whole film of its oxide, with fixed charge taken out (Adachi et al., ECS Transactions 11(4), 157, 2007). No measured shift was compared for V.", "limits": "There is no silicon channel, gate metal or fixed charge, and the layer was put at the interface by hand. The potentials have no explicit long-range electrostatics. PET-MAD's energies favour large dipoles more than r²SCAN's do, so it probably exaggerates differences between layers. The slab's free faces can set its gap. The melt's height is fixed by an assumed volume for each oxide, which the added thickness mostly repeats.", "note": "This is one small glass. Its step scatters from glass to glass by 0.6 to 1.2 V, depending on the layer, so only the mean of many is a prediction. A state's shares are as the DFT code divides it among the atoms, and another division would give other shares.", "zero_of_the_shifts": "The blank only adds HfO₂ to HfO₂, which should shift nothing, yet its vacuum step lies 0.26 ± 0.05 V from that of the stack with no layer, for an unknown cause. So the zero of these shifts is unsure by about that much, and those from the blank were mostly more negative than the measured ones. This layer's mean shift is negative from the blank and positive from the stack with no layer, so the calculation doesn't show which way it moves a threshold.", "threshold_shift_of_all_cells_V": {"mean": -0.174, "standard_error": 0.071, "cells": 126, "mean_from_the_stack_with_no_layer": 0.092}, "r2SCAN": {"vacuum_step_hafnia_less_silica_eV": -0.491, "slab_gap_eV": 2.268, "highest_filled_state_shares": {"O": 0.96, "Si": 0.0, "Hf": 0.04, "V": 0.0, "Sc": 0.0}, "lowest_empty_state_shares": {"O": 0.29, "Si": 0.01, "Hf": 0.0, "V": 0.67, "Sc": 0.03}, "threshold_shift_V": -0.799, "largest_force_left_eV_per_angstrom": 0.321, "dopants": {"Sc": {"effective_coordination_number": 4.96, "oxygen_bond_angstrom": 2.063, "share_of_its_oxygens_on_Si": 0.42, "share_of_its_oxygens_on_Hf": 0.37}, "V": {"effective_coordination_number": 3.89, "oxygen_bond_angstrom": 1.71, "share_of_its_oxygens_on_Si": 0.24, "share_of_its_oxygens_on_Hf": 0.47}}, "Si_O_Si_bridges": 42, "oxygens_on_one_Si": 12, "O_O_bonds": 0}, "structure_from_the_learned_potentials": {"cell_angstrom": [10.5, 10.5, 29.0], "elements": "O Si O Si O O O Si Si Si Si O O O O O O O Si O O O O O O O O Si Si O O O Si Si Si Si O O O O O Si O Si Si O O Si O O O Si Si Si O O Si O O O O O O O O O O Si Si O O Si O O O Hf Hf O O O O Hf Hf O O Hf O O O Hf Hf O Hf O O O O O O Hf Hf Hf O Hf Hf O O O O O O O O O Hf Hf Hf O O O O Hf Hf O O O Hf O O Hf O Hf Hf O Hf O O O O Hf O O O O V O V O O O O O O O O V O Sc Sc O O Sc O V O O O Sc", "tags": "000111001000100001110011001000101100001100001110000111111100111110111110122111221122221221111121112222111211111111122221222222111121212122122222111111111111111111111111", "positions_angstrom": [[5.39, 8.342, 5.668], [2.246, 3.444, 5.751], [2.34, 6.485, 7.735], [3.51, 8.887, 10.843], [8.672, 4.823, 10.721], [5.837, 0.88, 13.314], [1.194, 2.421, 5.034], [0.856, 8.887, 6.25], [8.946, 4.028, 9.296], [4.861, 2.137, 6.366], [2.404, 6.354, 6.106], [0.125, 1.775, 7.359], [9.726, 9.51, 10.153], [1.341, 10.381, 5.812], [5.27, 7.155, 7.983], [6.27, 3.005, 6.378], [5.158, 4.375, 8.226], [3.912, 3.666, 10.268], [1.984, 1.251, 10.926], [6.884, 5.293, 12.839], [3.773, 2.955, 5.459], [7.704, 4.504, 8.262], [0.439, 0.992, 11.419], [4.329, 4.477, 12.797], [3.962, 6.274, 5.738], [1.108, 8.76, 7.847], [2.414, 7.876, 10.048], [6.443, 4.4, 7.231], [5.823, 9.786, 6.281], [7.312, 9.922, 5.692], [5.592, 1.497, 15.937], [1.628, 7.661, 5.511], [7.978, 4.337, 12.142], [7.392, 2.007, 10.572], [0.986, 2.712, 8.339], [5.941, 8.342, 8.839], [6.418, 5.698, 6.238], [5.719, 9.681, 7.91], [2.628, 2.34, 11.964], [10.248, 7.101, 12.696], [4.353, 1.982, 7.917], [0.433, 1.247, 5.855], [5.031, 0.62, 5.808], [8.786, 10.09, 6.245], [9.659, 0.041, 11.337], [4.982, 8.629, 10.134], [5.278, 6.756, 14.225], [1.553, 7.498, 8.749], [9.752, 8.802, 5.982], [9.444, 0.815, 5.393], [1.853, 4.984, 5.416], [3.247, 3.846, 11.747], [9.336, 8.276, 13.38], [5.506, 5.184, 13.74], [2.878, 10.412, 10.711], [9.42, 4.016, 16.111], [4.916, 0.738, 14.619], [6.002, 2.076, 9.77], [0.121, 3.906, 8.986], [8.699, 10.322, 7.86], [7.571, 8.163, 9.086], [7.158, 2.974, 11.833], [8.11, 0.693, 11.341], [10.2, 7.375, 8.949], [1.785, 1.908, 9.469], [2.088, 3.343, 7.35], [1.962, 4.907, 11.802], [9.117, 8.737, 8.874], [4.815, 3.018, 9.091], [8.597, 2.459, 9.599], [3.376, 1.181, 14.569], [5.295, 6.881, 6.381], [5.986, 5.365, 17.795], [7.774, 0.464, 23.962], [7.445, 9.214, 22.149], [0.012, 2.244, 19.601], [4.508, 9.682, 17.193], [0.5, 7.387, 20.274], [10.214, 0.469, 23.911], [4.917, 9.22, 21.953], [7.915, 6.308, 15.87], [2.126, 1.567, 16.097], [1.083, 3.964, 22.438], [2.523, 3.963, 23.964], [4.964, 7.469, 23.911], [8.919, 5.714, 23.538], [6.312, 4.065, 20.353], [7.773, 3.964, 23.966], [2.196, 2.214, 22.15], [7.316, 2.418, 19.74], [2.228, 7.314, 17.817], [0.719, 7.411, 16.323], [5.219, 3.469, 16.831], [4.278, 3.835, 18.746], [2.524, 0.463, 23.964], [8.844, 1.407, 18.748], [4.451, 8.834, 18.923], [6.497, 0.622, 20.357], [7.446, 2.216, 22.15], [3.668, 5.714, 23.539], [3.669, 9.213, 23.538], [6.333, 3.966, 22.439], [9.523, 8.436, 14.972], [5.058, 5.582, 19.775], [6.36, 9.212, 19.637], [2.196, 9.214, 22.149], [3.11, 0.465, 17.384], [0.897, 8.958, 18.094], [6.555, 7.958, 17.219], [8.984, 3.688, 19.911], [8.366, 9.026, 19.462], [3.175, 6.105, 19.199], [3.25, 3.158, 16.546], [6.817, 2.632, 17.805], [2.372, 4.198, 18.294], [1.082, 0.464, 22.438], [8.919, 2.215, 23.539], [10.214, 3.97, 23.908], [10.168, 2.221, 21.954], [3.422, 8.081, 16.454], [7.774, 7.464, 23.963], [1.083, 7.464, 22.436], [8.919, 9.214, 23.538], [2.523, 7.463, 23.962], [10.167, 9.223, 21.952], [10.167, 5.723, 21.952], [10.24, 9.194, 19.79], [2.215, 6.797, 13.788], [9.41, 10.215, 16.914], [9.954, 5.526, 19.869], [2.196, 5.713, 22.149], [7.678, 0.894, 16.861], [6.333, 7.464, 22.438], [0.669, 0.464, 20.273], [6.332, 0.464, 22.437], [1.122, 2.545, 17.932], [7.446, 5.713, 22.152], [10.214, 7.469, 23.908], [8.35, 1.867, 14.948], [3.668, 2.213, 23.54], [4.918, 2.22, 21.955], [4.963, 3.968, 23.91], [4.964, 0.466, 23.91], [4.917, 5.723, 21.954], [9.582, 3.108, 14.738], [5.658, 4.299, 15.077], [0.108, 9.175, 16.332], [1.21, 10.122, 15.562], [2.374, 5.513, 16.726], [8.529, 6.314, 18.64], [7.419, 10.027, 15.305], [6.184, 7.245, 20.267], [9.135, 3.871, 13.17], [0.526, 2.268, 14.869], [0.591, 5.522, 18.266], [7.313, 6.453, 17.425], [1.064, 3.985, 20.222], [3.75, 8.049, 14.277], [6.974, 8.059, 15.048], [6.362, 10.345, 17.882], [7.734, 8.209, 13.202], [0.384, 5.53, 16.233], [4.919, 9.588, 15.022], [1.098, 5.908, 13.022], [0.631, 4.909, 14.27], [3.622, 8.577, 12.396], [9.629, 9.818, 12.798], [7.679, 0.41, 13.599]]}, "structure_after_r2SCAN": {"cell_angstrom": [10.5, 10.5, 29.0], "elements": "O Si O Si O O O Si Si Si Si O O O O O O O Si O O O O O O O O Si Si O O O Si Si Si Si O O O O O Si O Si Si O O Si O O O Si Si Si O O Si O O O O O O O O O O Si Si O O Si O O O Hf Hf O O O O Hf Hf O O Hf O O O Hf Hf O Hf O O O O O O Hf Hf Hf O Hf Hf O O O O O O O O O Hf Hf Hf O O O O Hf Hf O O O Hf O O Hf O Hf Hf O Hf O O O O Hf O O O O V O V O O O O O O O O V O Sc Sc O O Sc O V O O O Sc", "tags": "000111001000100001110011001000101100001100001110000111111100111110111110122111221122221221111121112222111211111111122221222222111121212122122222111111111111111111111111", "positions_angstrom": [[5.39, 8.342, 5.668], [2.246, 3.444, 5.751], [2.34, 6.485, 7.735], [3.517, 8.833, 10.852], [8.677, 4.705, 10.754], [5.577, 0.344, 13.057], [1.194, 2.421, 5.034], [0.856, 8.887, 6.25], [8.945, 3.982, 9.292], [4.861, 2.137, 6.366], [2.404, 6.354, 6.106], [0.125, 1.775, 7.359], [9.788, 9.538, 10.078], [1.341, 10.381, 5.812], [5.27, 7.155, 7.983], [6.27, 3.005, 6.378], [5.158, 4.375, 8.226], [3.988, 3.552, 10.255], [1.965, 1.199, 10.942], [7.013, 5.06, 12.961], [3.773, 2.955, 5.459], [7.704, 4.504, 8.262], [0.434, 0.932, 11.483], [4.341, 4.386, 12.726], [3.962, 6.274, 5.738], [1.108, 8.76, 7.847], [2.417, 7.861, 10.03], [6.443, 4.4, 7.231], [5.823, 9.786, 6.281], [7.312, 9.922, 5.692], [5.426, 1.048, 15.637], [1.628, 7.661, 5.511], [7.971, 4.082, 12.109], [7.389, 1.893, 10.481], [0.986, 2.712, 8.339], [5.941, 8.342, 8.839], [6.418, 5.698, 6.238], [5.719, 9.681, 7.91], [2.606, 2.311, 11.947], [10.126, 6.905, 12.218], [4.353, 1.982, 7.917], [0.433, 1.247, 5.855], [5.031, 0.62, 5.808], [8.786, 10.09, 6.245], [9.666, -0.016, 11.329], [4.993, 8.643, 10.126], [5.353, 6.408, 14.258], [1.553, 7.498, 8.749], [9.752, 8.802, 5.982], [9.444, 0.815, 5.393], [1.853, 4.984, 5.416], [3.259, 3.78, 11.679], [9.251, 8.005, 13.025], [5.55, 4.864, 13.731], [2.873, 10.359, 10.767], [9.255, 3.333, 15.875], [4.653, 0.307, 14.374], [6.062, 1.945, 9.588], [0.121, 3.906, 8.986], [8.699, 10.322, 7.86], [7.575, 8.175, 9.085], [6.964, 2.903, 11.654], [8.102, 0.61, 11.293], [10.199, 7.363, 8.929], [1.735, 1.866, 9.481], [2.088, 3.343, 7.35], [2.038, 4.886, 11.603], [9.126, 8.734, 8.856], [4.879, 2.975, 9.066], [8.626, 2.404, 9.573], [3.142, 0.819, 14.277], [5.295, 6.881, 6.381], [5.853, 4.742, 17.587], [7.63, -0.244, 23.692], [7.302, 8.506, 21.878], [-0.144, 1.552, 19.308], [4.215, 9.12, 17.013], [0.394, 6.698, 19.969], [10.071, -0.239, 23.641], [4.774, 8.512, 21.682], [8.006, 5.641, 15.789], [1.922, 1.03, 15.85], [0.94, 3.256, 22.167], [2.379, 3.255, 23.694], [4.821, 6.761, 23.64], [8.776, 5.006, 23.267], [6.149, 3.369, 20.084], [7.63, 3.256, 23.696], [2.053, 1.506, 21.879], [7.17, 1.73, 19.509], [2.003, 6.656, 17.593], [0.434, 6.819, 16.125], [5.064, 2.888, 16.624], [4.095, 3.192, 18.5], [2.38, -0.245, 23.693], [8.682, 0.728, 18.456], [4.265, 8.172, 18.699], [6.373, -0.088, 20.086], [7.302, 1.508, 21.88], [3.525, 5.006, 23.268], [3.526, 8.505, 23.267], [6.19, 3.258, 22.168], [9.335, 7.83, 14.628], [4.888, 4.902, 19.539], [6.198, 8.519, 19.335], [2.052, 8.506, 21.879], [2.88, -0.041, 17.184], [0.743, 8.401, 17.834], [6.58, 7.322, 17.04], [8.85, 2.985, 19.664], [8.226, 8.371, 19.189], [3.006, 5.445, 18.905], [3.078, 2.612, 16.295], [6.627, 1.981, 17.596], [2.193, 3.58, 17.992], [0.939, -0.244, 22.168], [8.776, 1.507, 23.269], [10.071, 3.262, 23.638], [10.025, 1.513, 21.683], [3.203, 7.494, 16.252], [7.631, 6.756, 23.693], [0.94, 6.756, 22.165], [8.776, 8.506, 23.268], [2.38, 6.755, 23.691], [10.024, 8.515, 21.682], [10.024, 5.015, 21.682], [10.086, 8.512, 19.552], [1.918, 6.786, 13.624], [9.143, 9.508, 16.636], [9.845, 4.803, 19.634], [2.052, 5.005, 21.879], [7.446, 0.262, 16.612], [6.19, 6.756, 22.167], [0.511, -0.217, 19.998], [6.189, -0.244, 22.167], [0.901, 1.939, 17.609], [7.303, 5.005, 21.881], [10.071, 6.761, 23.638], [8.165, 1.146, 14.698], [3.525, 1.505, 23.269], [4.775, 1.512, 21.685], [4.82, 3.26, 23.64], [4.821, -0.242, 23.639], [4.774, 5.015, 21.684], [9.354, 2.4, 14.517], [5.608, 3.839, 14.95], [-0.053, 8.581, 16.126], [1.007, 9.572, 15.348], [2.137, 4.928, 16.41], [8.359, 5.639, 18.56], [7.092, 9.378, 15.093], [6.024, 6.558, 19.994], [9.07, 3.296, 13.009], [0.377, 1.728, 14.561], [0.41, 4.879, 17.978], [7.233, 5.788, 17.286], [0.929, 3.289, 19.932], [3.702, 7.597, 14.16], [7.222, 7.408, 14.881], [6.108, 9.722, 17.605], [7.63, 8.047, 12.844], [0.133, 4.94, 15.932], [4.523, 9.24, 14.907], [0.987, 5.799, 12.735], [0.439, 4.742, 13.872], [3.663, 8.345, 12.34], [9.592, 9.593, 12.688], [7.352, -0.339, 13.315]]}, "run_times": ["melt and quench of 2 cells with the learned potential PET-MAD, 64 runs (168 atoms): 1,994 to 5,073 s each on 4 vCPUs (AMD EPYC, Intel Xeon).", "r²SCAN relaxation, 128 runs (168 atoms): 128 to 999 s each on 16 vCPUs (AMD EPYC, Intel Xeon).", "HSE06 single point, 4 runs (168 atoms): 721 to 1,553 s each on 16 vCPUs (AMD EPYC, Intel Xeon)."]}